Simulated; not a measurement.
{"formula": "Na3Cd2IrO6", "space_group": "C2/m", "property": "plasma frequency and Fermi velocity", "method": {"name": "r²SCAN", "program": "The DFT code and BoltzTraP2 26.3.1", "known_error": "In our tests on 28 metals, its plasma frequencies missed the measured ones by 13% in the median and were mostly too high, most of all in the magnets Fe and FeSn, at 1.7 and 2.6 times the measured."}, "notes": ["BoltzTraP2 interpolated the bands from 4570 irreducible k-points. The sums over the Fermi surface are at 300 K, without spin–orbit coupling. The plasma frequency is Drude's, unscreened. All electrons are taken to have one mean free path λ, which isn't calculated. Correlations that make electrons heavier are left out.", "These are the figures of the magnetic order that is given, and can change much with that order.", "The remaining notes are on the crystal's structure and ground state.", "Without a U, r²SCAN can turn an insulating oxide or halide with moments into a metal.", "The magnetic orders were compared without spin–orbit coupling, which is strong on Ir, and can change which is lowest.", "r²SCAN can give a metal moments that are too large, or that the real one lacks, and can choose the wrong order."], "caution": "Some of these results are doubtful; see the notes after them.", "values": {"plasma_frequency_eV": 0.48, "rms_fermi_velocity_1e5_m_per_s": 1.59, "resistivity_times_mean_free_path_1e-16_ohm_m2": 372, "lowest_plasma_frequency_eV": 0.02, "highest_plasma_frequency_eV": 0.75, "resistivity_times_mean_free_path_along_best_axis_1e-16_ohm_m2": 163, "resistivity_times_mean_free_path_along_worst_axis_1e-16_ohm_m2": null}, "structure": {"cell": {"a": 5.685, "b": 9.835, "c": 5.648, "beta": 110.46}, "sites": [["Na", "2a", 0, 0, 0], ["Na", "4g", 0, 0.3322, 0], ["Cd", "4h", 0, 0.1685, 0.5], ["Ir", "2d", 0, 0.5, 0.5], ["O", "4i", 0.2833, 0, 0.7046], ["O", "8j", 0.2168, 0.3535, 0.7172]], "relaxed_in": "r²SCAN", "starting_structure": "a measured one from the Crystallography Open Database"}, "ground_state": {"method": "r²SCAN", "program": "dft", "energy_above_hull_meV_per_atom": 17, "magnetic_order": "antiferromagnetic"}, "notes_on_the_results": {"notes": ["The plasma frequency is 0.75 eV along b, 0.36 along a and 0.02 normal to the ab plane, with a root mean square of 0.48. On their own k-mesh, these sums have 0.043 states per eV and atom at the Fermi level.", "The resistivity times λ is 163 × 10⁻¹⁶ Ω m² along b, 527 along a and 68000 normal to the ab plane, with a harmonic mean of 372. A product of over 999 isn't given as a value, since it is only rough, and the k-mesh's noise can make it far too low.", "A plasma frequency under 0.2 eV may be mostly the k-mesh's noise.", "In this method it has few carriers, whose number rests on a slight overlap of the bands, so these figures are only rough.", "The remaining notes are on the crystal's structure and ground state.", "Spin–orbit coupling takes the ground state's density of states at the Fermi level from 0.08 to 0.14 per eV per atom.", "By the formula's charges, its Ir has four 5d electrons, and in an octahedron spin–orbit coupling usually leaves such an ion with no moment (J = 0). So the real crystal may well have no moments on Ir, and no order of them. In our tests K₂OsBr₆ and Ba₂YIrO₆ kept their moments even with the coupling, though both are really non-magnetic (Warzanowski et al., doi:10.1103/PhysRevB.108.125120, 2023; and Hammerath et al., arXiv:1707.06027, 2017)."]}, "run_times": {"this_property": ["r²SCAN single point with band energies, 17 runs (24 atoms, 400 k-points, spin-polarised): from 54 s (bands at 78 k-points) to 2.3 min (bands at 652 k-points) on 16 vCPUs (AMD EPYC), summing to 31 min.", "BoltzTraP2, band interpolation and Boltzmann transport, 4 runs (24 atoms): from 4 s (8 bands, 554 irreducible k-points) to 10 s (6 bands, 1,544 irreducible k-points) on 4 vCPUs (Intel Xeon), summing to 24 s.", "BoltzTraP2, band interpolation and Boltzmann transport (24 atoms, 6 bands, 4,570 irreducible k-points): 48 s on 32 vCPUs (Intel Xeon).", "Together these used 8.6 vCPU-hours."]}}